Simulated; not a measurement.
{"formula": "Gd5Ru2", "space_group": "C2/c", "property": "magnetic ground state among collinear orders", "method": {"name": "r²SCAN", "program": "dft", "known_error": "On compounds whose moments are Gd's in our tests, it told rightly whether a magnet has a net moment or is an antiferromagnet in 74 of 88, and gave a net moment to 14 of the 68 antiferromagnets. Its competing phases and elements may have used any of our builds. Put on one zero, their energies agreed within 0.13 meV per atom in nine of ten, but about one magnetic run in fifty ended in another state."}, "notes": ["The moments are spins alone, and a site's is that within a sphere whose radius is about 0.4 of its atom's shortest bond.", "A label such as Gd1 counts that element's sites, in the structure's order.", "The polarisation is averaged over about 0.1 eV.", "r²SCAN can give a metal moments that are too large, or that the real one lacks, and can choose the wrong order."], "caution": "Some of these results are doubtful; see the notes after them.", "values": {"magnetic_order": "ferromagnetic", "kind_of_order_is_decided_in_this_method": false, "net_moment_μB_per_formula_unit": 37.18, "magnetisation_T": 2.33, "site_moments_μB": {"Gd1": 7.18, "Gd2": 7.13, "Gd3": 7.16, "Ru": -0.41}, "spin_polarisation_at_fermi_level_percent": 31, "list_of_orders": [{"order": "parallel spins", "energy_meV_per_magnetic_atom": 0}, {"order": "spins opposed in none of the Ru–Ru pairs at 4.56 Å, all at 4.72 Å, none of the Gd1–Gd3 pairs at 3.46 Å, none of the Gd1–Gd2 pairs at 3.48 Å and all of the Gd2–Ru pairs at 2.72 Å", "energy_meV_per_magnetic_atom": 2.6}, {"order": "spins opposed in none of the Ru–Ru pairs at 4.56 Å, all at 4.72 Å, all of the Gd1–Gd3 pairs at 3.46 Å, none of the Gd1–Gd2 pairs at 3.48 Å and all of the Gd2–Ru pairs at 2.72 Å (0.2 μB on Ru)", "energy_meV_per_magnetic_atom": 7.8}, {"order": "spins opposed in all of the Ru–Ru pairs at 4.56 Å, none at 4.72 Å, all of the Gd1–Gd3 pairs at 3.46 Å, none of the Gd1–Gd2 pairs at 3.48 Å and all of the Gd2–Ru pairs at 2.72 Å (0.2 μB on Ru)", "energy_meV_per_magnetic_atom": 18.7}]}, "structure": {"cell": {"a": 16.092, "b": 6.441, "c": 7.232, "beta": 96.32}, "sites": [["Gd", "4e", 0, 0.0716, 0.25], ["Gd", "8f", 0.0922, 0.3917, 0.9128], ["Gd", "8f", 0.216, 0.0732, 0.3194], ["Ru", "8f", 0.1121, 0.2159, 0.5785]], "relaxed_in": "r²SCAN", "starting_structure": "a calculated one from the Open Quantum Materials Database"}, "ground_state": {"method": "r²SCAN", "program": "dft", "energy_above_hull_meV_per_atom": 0}, "notes_on_the_results": {"notes": ["By their coarse meshes of k-points, the list's energies can be several meV off.", "The magnetic order is undecided, since the lowest states are too close to rank with confidence. One of them has opposed spins and no net moment, and the values are for another. The opposed moments on Ru are too small to count in the order's name, and over 0.5 μB they would make it ferrimagnetic.", "This is the lowest state found from 32 collinear starts. The list's distances and energies, per Gd, are from rougher runs with fewer k-points, on the structure relaxed from parallel spins. With the two compared states relaxed and with the full k-points, the best other state lies 1.3 meV per Gd higher. The list leaves out further states, from +9.9 up."]}}